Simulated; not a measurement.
{"formula": "BeSnP2", "space_group": "I-42d", "property": "point defect", "of": {"defect": "P on Sn's site"}, "method": {"name": "r²SCAN supercell at one k-point, searched from several starting structures in PBEsol, corrected for its size, and set against HSE06's band edges", "program": "VASP 6.6.1, with our DFT code for the band edges and the permittivity, and pydefect 0.10.1 for the correction", "known_error": "This sort of defect wasn't checked systematically, but donors' levels deeper than 0.1 eV were 0.4 eV from measured ones on average, and anion vacancies' 0.6 eV; formation energies were 0.5 eV off for Schottky and Frenkel pairs, nearly all in halides, and a like calculation of neutral oxygen vacancies was 0.8 eV off."}, "notes": ["Charges from +1 to −1 were calculated, in a supercell of 48 atoms whose images lie 10.1 Å apart. There, at one mean-value k-point, away from Γ, VASP relaxed ten defect structures with PBEsol, and then, with r²SCAN, the best at each charge that the defect held. A relaxation stops, often at its first step in the second functional, once it is predicted to gain under 4 meV more in the first or 8 meV in the second, and that gain is counted. One that runs out of steps may have up to 50 meV left. The size correction (after Kumagai and Oba) uses a static permittivity of 11.7 to 11.8 by axis.", "Only the nearest neighbours are listed, so longer bonds may be left out.", "The remaining notes are on the crystal's structure and ground state.", "The gap in r²SCAN is typically 20 to 30% too narrow, by our tests."], "caution": "Some of these results are doubtful; see the notes after them.", "structure": {"cell": {"a": 5.408, "c": 10.874}, "sites": [["Be", "4a", 0, 0, 0], ["Sn", "4b", 0, 0, 0.5], ["P", "8d", 0.1986, 0.25, 0.125]], "relaxed_in": "r²SCAN", "starting_structure": "a calculated one from the Materials Project"}, "values": {"host_band_gap_eV": 1.64, "stable_charges": [1, 0], "transition_levels": [{"charges": "+1/0", "above_valence_band_eV": 1.31, "below_conduction_band_eV": 0.33}], "formation_energy_with_fermi_level_at_valence_band_top_eV": {"+1": 0.35, "0": 1.66}, "formation_energy_with_fermi_level_in_mid_gap_eV": 1.17, "growth_for_these_energies": {"favours_the_defect": "most", "chemical_potentials_from_elements_at_0_K_eV": {"P": -0.11, "Sn": 0.0}, "in_equilibrium_with": ["elemental Sn", "solid SnP from our own calculations"]}, "opposite_growth": {"chemical_potentials_from_elements_at_0_K_eV": {"P": -0.49, "Sn": 0.0}, "in_equilibrium_with": ["elemental Sn", "solid BeP₂ from the Materials Project", "solid Be₃P₂ (structure by analogy)"], "adds_to_formation_energy_eV": 0.38}, "unpaired_electrons": {"+1": 0, "0": 1}}, "ground_state": {"method": "r²SCAN", "program": "our DFT code", "energy_above_hull_meV_per_atom": 5, "magnetic_order": "none"}, "notes_on_the_results": {"notes": ["Aligned by the mean electrostatic potential, HSE06's valence-band top lies 0.28 eV below r²SCAN's, and its conduction-band bottom 0.14 eV above r²SCAN's, whose gap is 1.21 eV with the supercell's settings. These values leave out spin–orbit coupling, which narrows the ground state's gap by 0.03 eV. Unless it is said below, a deep level stays put while those edges move, so its depth changes by that edge's shift.", "At a charge of 0 the electron has a wide orbital made of the band's own states, so that electron's energy is counted from the conduction-band bottom, and moves with it from r²SCAN to HSE06.", "At a charge of +1, it has 4 P at 2.26 Å, where Sn had 4 P at 2.52 Å. At a charge of 0, with one unpaired electron and 48% of the atoms' spin on five P, it has 4 P at 2.29 Å, where Sn had 4 P at 2.52 Å.", "These energies put the crystal 5 meV per atom above its competing phases of other formulas, which is within the functional's error, so it is taken as level with them, which narrows the chemical potentials' range or fixes them.", "The following capture's numbers are only for information, and aren't settled, since a carrier has a wide orbital, which so small a cell confines. At a charge of 0 the defect can capture a hole from the valence-band top, which frees 1.31 eV. The atoms then move, by 0.8 amu^½ Å in mass-weighted distance, and give 0.09 eV to phonons, so the emission peaks at 1.22 eV. Of that relaxation, 0.03 eV is the correction for the cell's size, mostly for the ions' polarisation beyond it. The motion and its forces are only those within the cell. They relax too little within the cell for the phonons' energy to be told from noise, but by a classical estimate the band is 0.16 eV wide at half its height at 300 K. As it came, that energy is 41 meV, for a Huang–Rhys factor of 2.3, which is only for information. The two states' parabolas cross 4.0 eV up, which is the classical barrier to capture without light. Any error in HSE06's gap passes into these energies.", "At a charge of −1 the extra electrons spread widely from each of the search's usual starting structures that settled in PBEsol, whose conduction band lies too low. So three distorted starting structures were relaxed again at a k-point where that band lies 0.67 eV higher. The lowest structure that kept those electrons localised wasn't the best at that charge back at the usual k-point. A DX centre isn't ruled out.", "These further numbers aren't settled. A state at a charge of −1 isn't counted, since a carrier is too loosely held for this method to be trusted on its energy. If it is counted, then by r²SCAN's own states, at +1, 0 and −1, (0/−1) lies 0.08 eV below the conduction-band bottom. A carrier in a wide orbital is counted from its band edge there, and moves with it from r²SCAN to HSE06. The energy of so spread an electron depends on the cell. At its one k-point, the perfect crystal's lowest empty level lies 0.03 eV above the conduction-band bottom."]}, "run_times": {"this_property": ["Our DFT code, r²SCAN single point (8 atoms, 75 k-points): 6 s on 4 vCPUs (Intel Xeon Platinum 8488C).", "Our DFT code, HSE06 single point with band energies (8 atoms, 5×5×5 k-mesh, bands at 3 k-points): 62 s on 16 vCPUs (AMD EPYC).", "Our DFT code, r²SCAN single point with band energies (8 atoms, 147 k-points, bands at 4 k-points): 7 s on 4 vCPUs (AMD EPYC).", "Our DFT code, r²SCAN DFPT Γ-point phonons, permittivity and Born charges with their ground state (8 atoms, 147 k-points, 8×8×8 k-mesh for the density and further k-points of its own for the field's response): 29 s on 16 vCPUs (AMD EPYC).", "pydefect, finite-size charge corrections, 13 runs: 2 to 3 s each on 4 vCPUs, summing to 30 s.", "Its runs, timed or not, include those on the perfect crystal, and any on an element, but not those behind its hull of competing phases."]}}